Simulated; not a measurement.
{"formula": "ZrNiAuAl", "space_group": "P-6m2", "property": "Mössbauer parameters", "of": {"nucleus": "197Au"}, "method": {"name": "r²SCAN", "program": "dft", "known_error": "Those of linear gold(I) were 11 to 38% too small, and those of square-planar gold(III) up to 1.9 mm/s off, most of all where the measured one is near zero."}, "notes": ["Spin–orbit coupling is left out, which can move the gradients at and beside Au. In our tests it moved some heavy elements' by next to nothing, and Bi's in Bi₂Se₃ by over half.", "The line was fitted to shifts from −1.47 to +2.45 mm/s, so one outside that range may be further off."], "structure": {"cell": {"a": 4.255, "c": 8.385}, "sites": [["Zr", "1a", 0, 0, 0], ["Zr", "1d", "1/3", "2/3", 0.5], ["Ni", "2g", 0, 0, 0.3354], ["Au", "2h", "1/3", "2/3", 0.1689], ["Al", "2i", "2/3", "1/3", 0.288]], "relaxed_in": "r²SCAN", "starting_structure": "a calculated one from the Open Quantum Materials Database"}, "values": {"sites": {"Au": {"isomer_shift_mm_per_s": null, "quadrupole_splitting_mm_per_s": 0.0, "Vzz_1e21_V_per_m2": -0.019, "asymmetry": 0, "Vzz_axis": "along c (along its bonds to Au and Zr)"}}}, "ground_state": {"method": "r²SCAN", "program": "dft", "energy_above_hull_meV_per_atom": 43, "magnetic_order": "none"}, "notes_on_the_results": {"notes": ["The parameters are for atoms at rest. Velocities are for the γ ray of 77.3 keV. The splitting has the sign of eQVzz, for the ground level's tabulated quadrupole moment Q of +547 mb (Stone, IAEA, INDC(NDS)-0833, 2021).", "At Au the isomer shift comes out as +4.94 mm/s.", "By Löwdin's projections in the DFT code, Au's d orbitals hold 9.48 electrons, and dxy + dx²−y² − (dxz + dyz)/2 − dz² is +0.01, with z along the axis of Vzz. These counts move charge from anions to cations, so they compare only between sites with like neighbours, and to about 0.03 electron. A positive imbalance makes Vzz more positive, but uneven p orbitals, which aren't counted, often outweigh it.", "The isomer shift is against a source in Pt, from the density at the nucleus by a straight line that is fitted to the measured shifts of 12 sites. It misses those by nearly a fifth of their range, so the shift isn't given as a value."]}, "run_times": {"this_property": ["r²SCAN single point with electric field gradients (8 atoms, 3,610 k-points): 2.3 min on 4 vCPUs (Intel Xeon).", "r²SCAN single point with electric field gradients on a coarser k-mesh as a check (8 atoms, 1,800 k-points): 70 s on 4 vCPUs (Intel Xeon).", "r²SCAN single point (8 atoms, 864 k-points): 47 s on 4 vCPUs (Intel Xeon).", "Together these used 17 vCPU-minutes."]}}